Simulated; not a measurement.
{"material": "amorphous Hf₀.₈Si₀.₂O₁.₄₅N₀.₃₆ on SiGe", "family": "amorphous insulators on silicon, germanium and other cubic channels", "design": {"channel": "SiGe", "host": "Hf", "guest": "Si", "share": 0.2, "nitrogen": 0.2}, "what": "one periodic stack of amorphous Hf₀.₈Si₀.₂O₁.₄₅N₀.₃₆ and SiGe(001), with two interfaces", "formula": "Hf36Ge44N20O76Si53", "method": "A stack is periodic, with two abrupt interfaces on SiGe(001), and has no native oxide, interlayer, hydrogen or fixed charge. The insulator has just enough extra anions to take the electrons of the faces' cut bonds. The channel is an unstrained, ordered cell of eight atoms, and not a random alloy. The insulator was melted and quenched between the faces by the learned potential PET-MAD, with every mass set to 25 u, under restraints that keep the channel whole, its back bonds free of anions, the anions apart and the film unpolarised. Then r²SCAN relaxed it for up to about eight steps at one k-point, with the channel's inner planes held, and lined up the two sides by the potentials at their atoms. The insulator's edges are medians over 6 cells of the glass alone, which PET-MAD quenched and r²SCAN relaxed. They are from PBE0 with 1/ε∞ of exact exchange, in one snapshot of PET-MAD's zero-point and 300 K vibrations. The channel's edges are HSE06's at r²SCAN's lattice, with the valence edge raised as spin–orbit coupling raises r²SCAN's. The code is our DFT code, but for the channel's lattice and spin–orbit shift and the glass's ε∞, which are VASP's.", "check_against_measurements": {"summary": "This method failed its check, against internal photoemission from one group on 12 channels and photoemission from seven groups on silicon. Between channels, a change in the insulator's conduction edge over the channel's valence edge was 0.68 eV off (root mean square), where 0.5 was allowed and predicting no change gives 0.70. A change of insulator was 0.69 eV off for electrons, against 0.64, and 0.87 for holes, against 0.92. Without silica, both were about twice as far off as predicting no change. Against internal photoemission, the conduction edges of insulators other than silica lay 0.5 eV too low on silicon, on average, and 0.5 eV too high on germanium. Barriers for holes were 0.7 eV too high on average, and Al₂O₃'s and HfO₂'s on silicon 0.9 to 2.3 eV too high. Nine of the alloy channels weren't compared, SiGe among them. The channel's gap, which the barrier for electrons subtracts, is unchecked, as are the density, the permittivity and the bonds.", "properties": {}}, "caveats": ["The potential feels no long-range field, and it sets where the ions near the interface end up, and so the interface's dipole. Melting eight pairs again in r²SCAN moved their mean barriers by up to 0.7 eV, and the standard errors leave that out.", "A stack has a gap if r²SCAN gives it over 0.3 eV at its one k-point. The others are averaged in, and the mean is unsound if they are the majority.", "By our own rule, a cell is partly crystallised if its cations' strongest Bragg peak is over half a perfect crystal's. Glassy ones have 0.15 to 0.4 of it, and some lie between.", "The hybrid's gaps of these glasses can miss those of real films by about 2 eV either way. Silica's is 9.9 eV against a measured 8.9 (Afanas'ev and Stesmans, 2000)."], "this_stack": {"electron_barrier_ev": 2.79, "hole_barrier_ev": 1.62, "r2scan_gap_at_one_k_point_ev": 0.257}, "mean_of_all_stacks": {"electron_barrier_ev": 2.209, "hole_barrier_ev": 2.201, "percent_with_a_gap": 60.0}, "partly_crystallised": false, "strongest_bragg_peak_of_the_cations": 0.192, "mean_atom_of_the_channel_faces": {"bonds_to_insulator_anions": 1.875, "bonds_to_insulator_cations": 0.0, "bonds_along_the_face": 0.125, "share_with_under_four_bonds": 0.0}, "largest_force_left_ev_angstrom": 0.054, "quench_ps": 13.8, "structure_from_learned_potential": {"lattice_angstrom": [[11.106, 0.0, 0.0], [0.0, 11.106, 0.0], [0.0, 0.0, 31.104]], "sites_fractional": [["Si", 0.0242, 0.0103, 0.4541], ["Ge", 0.2294, 0.2338, 0.4478], ["Si", 0.0032, 0.4818, 0.4402], ["Ge", 0.2965, 0.7915, 0.4375], ["Si", 0.4568, 0.9479, 0.4481], ["Ge", 0.7884, 0.2843, 0.4449], ["Si", 0.539, 0.5146, 0.442], ["Ge", 0.7406, 0.724, 0.4471], ["Si", 0.1313, 0.3706, 0.3971], ["Ge", 0.3845, 0.1205, 0.4064], ["Si", 0.1268, 0.8831, 0.4021], ["Ge", 0.3955, 0.6277, 0.3997], ["Si", 0.6381, 0.3777, 0.3979], ["Ge", 0.8854, 0.1173, 0.4062], ["Si", 0.6207, 0.8721, 0.4054], ["Ge", 0.8908, 0.6291, 0.4008], ["Si", 0.0012, 0.2452, 0.3572], ["Ge", 0.2503, 0.0076, 0.3575], ["Si", 0.01, 0.7559, 0.3572], ["Ge", 0.2555, 0.5051, 0.3572], ["Si", 0.5064, 0.2489, 0.359], ["Ge", 0.7472, 0.0017, 0.3607], ["Si", 0.5103, 0.7544, 0.3555], ["Ge", 0.7562, 0.508, 0.3555], ["Si", 0.1223, 0.125, 0.3124], ["Ge", 0.3778, 0.375, 0.3124], ["Si", 0.1223, 0.625, 0.3124], ["Ge", 0.3778, 0.875, 0.3124], ["Si", 0.6223, 0.125, 0.3124], ["Ge", 0.8778, 0.375, 0.3124], ["Si", 0.6223, 0.625, 0.3124], ["Ge", 0.8778, 0.875, 0.3124], ["Si", 0.0027, 0.0, 0.2678], ["Ge", 0.2472, 0.25, 0.2678], ["Si", 0.0027, 0.5, 0.2678], ["Ge", 0.2472, 0.75, 0.2678], ["Si", 0.5027, 0.0, 0.2678], ["Ge", 0.7472, 0.25, 0.2678], ["Si", 0.5027, 0.5, 0.2678], ["Ge", 0.7472, 0.75, 0.2678], ["Si", 0.1223, 0.375, 0.2232], ["Ge", 0.3778, 0.125, 0.2232], ["Si", 0.1223, 0.875, 0.2232], ["Ge", 0.3778, 0.625, 0.2232], ["Si", 0.6223, 0.375, 0.2232], ["Ge", 0.8778, 0.125, 0.2232], ["Si", 0.6223, 0.875, 0.2232], ["Ge", 0.8778, 0.625, 0.2232], ["Si", 0.0027, 0.25, 0.1785], ["Ge", 0.2472, 0.0, 0.1785], ["Si", 0.0027, 0.75, 0.1785], ["Ge", 0.2472, 0.5, 0.1785], ["Si", 0.5027, 0.25, 0.1785], ["Ge", 0.7472, 0.0, 0.1785], ["Si", 0.5027, 0.75, 0.1785], ["Ge", 0.7472, 0.5, 0.1785], ["Si", 0.1223, 0.125, 0.1339], ["Ge", 0.3778, 0.375, 0.1339], ["Si", 0.1223, 0.625, 0.1339], ["Ge", 0.3778, 0.875, 0.1339], ["Si", 0.6223, 0.125, 0.1339], ["Ge", 0.8778, 0.375, 0.1339], ["Si", 0.6223, 0.625, 0.1339], ["Ge", 0.8778, 0.875, 0.1339], ["Si", 0.0015, 0.0005, 0.0887], ["Ge", 0.2491, 0.2471, 0.0875], ["Si", 0.9993, 0.5053, 0.089], ["Ge", 0.2508, 0.7466, 0.0916], ["Si", 0.5026, 0.0108, 0.0875], ["Ge", 0.7359, 0.2537, 0.0884], ["Si", 0.5046, 0.5005, 0.0881], ["Ge", 0.7467, 0.7551, 0.0857], ["Si", 0.1112, 0.3694, 0.0465], ["Ge", 0.3892, 0.1408, 0.0385], ["Si", 0.1335, 0.8738, 0.048], ["Ge", 0.3856, 0.6341, 0.045], ["Si", 0.6153, 0.3796, 0.0393], ["Ge", 0.8712, 0.1307, 0.047], ["Si", 0.626, 0.8953, 0.0418], ["Ge", 0.8851, 0.6333, 0.041], ["Si", 0.9695, 0.2672, 0.0016], ["Ge", 0.2717, 0.9871, 0.0021], ["Si", 0.0442, 0.7364, 0.9998], ["Ge", 0.2484, 0.4933, 0.0075], ["Si", 0.4701, 0.2953, 0.9874], ["Ge", 0.752, 0.0279, 0.9902], ["Si", 0.4823, 0.7897, 0.0031], ["Ge", 0.7692, 0.4859, 0.9982], ["O", 0.7826, 0.0003, 0.8496], ["O", 0.4467, 0.3945, 0.8457], ["Hf", 0.7524, 0.5154, 0.7472], ["O", 0.8854, 0.3749, 0.9832], ["O", 0.3401, 0.3764, 0.9769], ["O", 0.2452, 0.2912, 0.5911], ["O", 0.7203, 0.5305, 0.6258], ["O", 0.2629, 0.2035, 0.6898], ["Hf", 0.6421, 0.3961, 0.8367], ["O", 0.7188, 0.2554, 0.4952], ["N", 0.3404, 0.8202, 0.5757], ["Hf", 0.3768, 0.8977, 0.7875], ["O", 0.2251, 0.9712, 0.8221], ["Hf", 0.9154, 0.8393, 0.5485], ["O", 0.5289, 0.0494, 0.5982], ["Hf", 0.4376, 0.5339, 0.7554], ["Hf", 0.1027, 0.5151, 0.7732], ["N", 0.1699, 0.7131, 0.8877], ["Hf", 0.9023, 0.9921, 0.8002], ["O", 0.3122, 0.9341, 0.7277], ["O", 0.0528, 0.4039, 0.8172], ["O", 0.7969, 0.403, 0.8026], ["O", 0.6695, 0.7861, 0.8843], ["Hf", 0.9879, 0.7584, 0.7061], ["O", 0.253, 0.0621, 0.5456], ["N", 0.5069, 0.2786, 0.9344], ["Hf", 0.8231, 0.8609, 0.8917], ["Hf", 0.3997, 0.3786, 0.5282], ["Si", 0.083, 0.2034, 0.7651], ["O", 0.8157, 0.1004, 0.6812], ["Hf", 0.9309, 0.3178, 0.8492], ["N", 0.353, 0.3628, 0.7487], ["Si", 0.5602, 0.1903, 0.5944], ["Hf", 0.1405, 0.1407, 0.5864], ["O", 0.5718, 0.681, 0.5534], ["O", 0.4518, 0.4314, 0.4706], ["O", 0.213, 0.1878, 0.7884], ["O", 0.3863, 0.6332, 0.7005], ["O", 0.0746, 0.5275, 0.4846], ["Hf", 0.9356, 0.2613, 0.6892], ["Hf", 0.9961, 0.3784, 0.5272], ["O", 0.5787, 0.4727, 0.714], ["O", 0.2394, 0.7293, 0.4851], ["O", 0.6963, 0.2259, 0.577], ["O", 0.5794, 0.1015, 0.8786], ["O", 0.4139, 0.5368, 0.9139], ["O", 0.149, 0.6522, 0.7181], ["N", 0.0723, 0.4974, 0.5736], ["O", 0.121, 0.1181, 0.4618], ["Hf", 0.2051, 0.0358, 0.692], ["O", 0.8934, 0.6774, 0.9084], ["O", 0.0834, 0.881, 0.668], ["O", 0.2123, 0.0252, 0.9516], ["N", 0.7585, 0.0262, 0.764], ["O", 0.0211, 0.2175, 0.5485], ["O", 0.0568, 0.0995, 0.7279], ["O", 0.5545, 0.8947, 0.8159], ["Hf", 0.1453, 0.1241, 0.8498], ["O", 0.8406, 0.9631, 0.9466], ["N", 0.0427, 0.9757, 0.8766], ["O", 0.9222, 0.4658, 0.8922], ["N", 0.9172, 0.3738, 0.4627], ["Hf", 0.3912, 0.2502, 0.8023], ["Si", 0.6278, 0.1972, 0.9133], ["N", 0.7162, 0.5351, 0.9468], ["O", 0.2787, 0.762, 0.815], ["O", 0.4406, 0.5055, 0.6245], ["N", 0.8303, 0.4286, 0.5498], ["Hf", 0.2309, 0.4551, 0.6082], ["O", 0.9653, 0.9429, 0.4945], ["N", 0.322, 0.537, 0.5538], ["O", 0.3, 0.2237, 0.8639], ["O", 0.2734, 0.542, 0.7969], ["O", 0.7222, 0.2845, 0.8832], ["Hf", 0.9068, 0.5133, 0.6096], ["Hf", 0.924, 0.9843, 0.6411], ["Si", 0.8053, 0.5547, 0.9029], ["O", 0.0778, 0.7522, 0.5606], ["O", 0.9239, 0.6559, 0.6529], ["Hf", 0.7607, 0.7434, 0.6374], ["O", 0.0422, 0.9623, 0.586], ["O", 0.5817, 0.2456, 0.8024], ["Si", 0.753, 0.9848, 0.7116], ["O", 0.4709, 0.684, 0.8589], ["O", 0.7009, 0.6734, 0.7042], ["N", 0.8142, 0.8938, 0.5993], ["N", 0.0878, 0.3331, 0.7328], ["Hf", 0.5692, 0.6288, 0.914], ["O", 0.4387, 0.0752, 0.793], ["O", 0.1149, 0.6121, 0.9776], ["O", 0.2555, 0.3083, 0.4969], ["O", 0.9336, 0.6018, 0.7473], ["O", 0.5514, 0.2698, 0.6379], ["O", 0.2015, 0.472, 0.8931], ["O", 0.4777, 0.9696, 0.4987], ["Hf", 0.0707, 0.5862, 0.913], ["N", 0.9841, 0.8409, 0.7655], ["O", 0.0347, 0.1378, 0.6443], ["O", 0.0409, 0.6479, 0.8146], ["Hf", 0.5497, 0.7666, 0.7053], ["Si", 0.9214, 0.7172, 0.7928], ["O", 0.235, 0.6708, 0.6362], ["Hf", 0.0383, 0.0048, 0.9401], ["O", 0.8135, 0.3786, 0.7124], ["Hf", 0.3044, 0.6168, 0.8575], ["O", 0.6009, 0.4291, 0.5396], ["O", 0.3747, 0.8725, 0.9849], ["Hf", 0.4045, 0.9856, 0.5576], ["N", 0.6492, 0.596, 0.4665], ["Hf", 0.4408, 0.6733, 0.5939], ["Hf", 0.6101, 0.7166, 0.8194], ["O", 0.0119, 0.1673, 0.9681], ["Hf", 0.1813, 0.8447, 0.6076], ["O", 0.5939, 0.5273, 0.79], ["Hf", 0.6206, 0.0627, 0.8166], ["O", 0.5555, 0.7346, 0.9642], ["O", 0.9492, 0.3657, 0.6406], ["N", 0.8423, 0.8706, 0.6869], ["N", 0.4899, 0.7289, 0.7657], ["O", 0.8356, 0.6722, 0.5749], ["Hf", 0.1728, 0.6241, 0.5289], ["O", 0.915, 0.8123, 0.8376], ["O", 0.7765, 0.6843, 0.7913], ["Si", 0.7129, 0.3294, 0.5407], ["N", 0.9873, 0.1639, 0.806], ["O", 0.2496, 0.0071, 0.6294], ["O", 0.6165, 0.9323, 0.7023], ["Si", 0.2428, 0.3363, 0.7111], ["Hf", 0.584, 0.4386, 0.652], ["O", 0.8018, 0.7469, 0.5006], ["O", 0.4684, 0.2319, 0.5555], ["Hf", 0.3584, 0.3628, 0.9028], ["N", 0.6904, 0.5588, 0.8666], ["O", 0.0279, 0.8292, 0.9606], ["O", 0.0424, 0.2319, 0.8862], ["N", 0.2303, 0.4553, 0.6753], ["Si", 0.2495, 0.6055, 0.6839], ["Hf", 0.1188, 0.8272, 0.8401], ["O", 0.5631, 0.7416, 0.6382], ["O", 0.6853, 0.1427, 0.9579], ["Hf", 0.7085, 0.5929, 0.5329]]}, "structure_after_r2scan": {"lattice_angstrom": [[11.106, 0.0, 0.0], [0.0, 11.106, 0.0], [0.0, 0.0, 31.104]], "sites_fractional": [["Si", 0.0179, 0.006, 0.4547], ["Ge", 0.2224, 0.2293, 0.4492], ["Si", 0.9957, 0.4755, 0.441], ["Ge", 0.2895, 0.7869, 0.4403], ["Si", 0.4499, 0.9425, 0.4499], ["Ge", 0.7783, 0.281, 0.4457], ["Si", 0.531, 0.5099, 0.442], ["Ge", 0.7325, 0.7181, 0.4476], ["Si", 0.1272, 0.3664, 0.398], ["Ge", 0.3802, 0.1168, 0.4082], ["Si", 0.1235, 0.8786, 0.4022], ["Ge", 0.3863, 0.6255, 0.3996], ["Si", 0.6319, 0.3734, 0.3969], ["Ge", 0.8789, 0.1148, 0.4054], ["Si", 0.6153, 0.869, 0.4068], ["Ge", 0.8868, 0.6272, 0.4018], ["Si", 0.9981, 0.2428, 0.3578], ["Ge", 0.2476, 0.0046, 0.3583], ["Si", 0.0063, 0.7534, 0.3575], ["Ge", 0.2508, 0.5003, 0.3574], ["Si", 0.5011, 0.2447, 0.3591], ["Ge", 0.7428, 0.9971, 0.3606], ["Si", 0.5064, 0.7506, 0.3564], ["Ge", 0.7542, 0.5047, 0.3564], ["Si", 0.1223, 0.125, 0.3124], ["Ge", 0.3778, 0.375, 0.3124], ["Si", 0.1223, 0.625, 0.3124], ["Ge", 0.3778, 0.875, 0.3124], ["Si", 0.6223, 0.125, 0.3124], ["Ge", 0.8778, 0.375, 0.3124], ["Si", 0.6223, 0.625, 0.3124], ["Ge", 0.8778, 0.875, 0.3124], ["Si", 0.0027, 0.0, 0.2678], ["Ge", 0.2472, 0.25, 0.2678], ["Si", 0.0027, 0.5, 0.2678], ["Ge", 0.2472, 0.75, 0.2678], ["Si", 0.5027, 0.0, 0.2678], ["Ge", 0.7472, 0.25, 0.2678], ["Si", 0.5027, 0.5, 0.2678], ["Ge", 0.7472, 0.75, 0.2678], ["Si", 0.1223, 0.375, 0.2232], ["Ge", 0.3778, 0.125, 0.2232], ["Si", 0.1223, 0.875, 0.2232], ["Ge", 0.3778, 0.625, 0.2232], ["Si", 0.6223, 0.375, 0.2232], ["Ge", 0.8778, 0.125, 0.2232], ["Si", 0.6223, 0.875, 0.2232], ["Ge", 0.8778, 0.625, 0.2232], ["Si", 0.0027, 0.25, 0.1785], ["Ge", 0.2472, 0.0, 0.1785], ["Si", 0.0027, 0.75, 0.1785], ["Ge", 0.2472, 0.5, 0.1785], ["Si", 0.5027, 0.25, 0.1785], ["Ge", 0.7472, 0.0, 0.1785], ["Si", 0.5027, 0.75, 0.1785], ["Ge", 0.7472, 0.5, 0.1785], ["Si", 0.1223, 0.125, 0.1339], ["Ge", 0.3778, 0.375, 0.1339], ["Si", 0.1223, 0.625, 0.1339], ["Ge", 0.3778, 0.875, 0.1339], ["Si", 0.6223, 0.125, 0.1339], ["Ge", 0.8778, 0.375, 0.1339], ["Si", 0.6223, 0.625, 0.1339], ["Ge", 0.8778, 0.875, 0.1339], ["Si", 0.9995, 0.9999, 0.0892], ["Ge", 0.2472, 0.2483, 0.0884], ["Si", 0.9969, 0.5057, 0.0897], ["Ge", 0.2507, 0.7462, 0.0929], ["Si", 0.5006, 0.0119, 0.0881], ["Ge", 0.7335, 0.2532, 0.0888], ["Si", 0.5027, 0.5005, 0.0888], ["Ge", 0.7467, 0.755, 0.0867], ["Si", 0.1061, 0.3672, 0.0478], ["Ge", 0.3814, 0.1377, 0.0391], ["Si", 0.1298, 0.8696, 0.0499], ["Ge", 0.3826, 0.6328, 0.0459], ["Si", 0.6097, 0.3773, 0.0398], ["Ge", 0.8661, 0.1261, 0.0473], ["Si", 0.6229, 0.8927, 0.0434], ["Ge", 0.8791, 0.6294, 0.0415], ["Si", 0.9648, 0.2645, 0.0032], ["Ge", 0.2654, 0.9801, 0.0042], ["Si", 0.04, 0.7306, 0.003], ["Ge", 0.2418, 0.4939, 0.0112], ["Si", 0.4588, 0.2945, 0.9893], ["Ge", 0.7416, 0.0249, 0.9914], ["Si", 0.4798, 0.7871, 0.005], ["Ge", 0.7618, 0.4825, 0.9994], ["O", 0.765, 0.996, 0.8487], ["O", 0.4221, 0.3916, 0.8474], ["Hf", 0.7307, 0.5096, 0.7484], ["O", 0.8812, 0.3733, 0.9858], ["O", 0.3289, 0.3755, 0.9811], ["O", 0.2229, 0.2756, 0.5965], ["O", 0.702, 0.52, 0.6261], ["O", 0.2394, 0.1959, 0.693], ["Hf", 0.6205, 0.3916, 0.8378], ["O", 0.7073, 0.2462, 0.4951], ["N", 0.3258, 0.8112, 0.5781], ["Hf", 0.3516, 0.8944, 0.7878], ["O", 0.1928, 0.9663, 0.8196], ["Hf", 0.9018, 0.8313, 0.5487], ["O", 0.5121, 0.0434, 0.5994], ["Hf", 0.4151, 0.529, 0.7569], ["Hf", 0.084, 0.5095, 0.7743], ["N", 0.1506, 0.7035, 0.8902], ["Hf", 0.8802, 0.986, 0.7975], ["O", 0.2827, 0.9288, 0.7288], ["O", 0.0306, 0.4026, 0.8189], ["O", 0.7733, 0.3956, 0.8042], ["O", 0.6549, 0.7825, 0.8852], ["Hf", 0.9651, 0.7489, 0.7054], ["O", 0.2372, 0.0512, 0.5464], ["N", 0.4905, 0.2721, 0.9368], ["Hf", 0.807, 0.8589, 0.8912], ["Hf", 0.3927, 0.377, 0.5279], ["Si", 0.0595, 0.1978, 0.7662], ["O", 0.7923, 0.091, 0.6813], ["Hf", 0.9084, 0.3124, 0.8498], ["N", 0.325, 0.3602, 0.7511], ["Si", 0.5434, 0.1844, 0.5957], ["Hf", 0.1207, 0.1277, 0.587], ["O", 0.5579, 0.6687, 0.5538], ["O", 0.4408, 0.4279, 0.4694], ["O", 0.1888, 0.1855, 0.7904], ["O", 0.3631, 0.6259, 0.702], ["O", 0.0659, 0.5187, 0.4854], ["Hf", 0.9112, 0.252, 0.6905], ["Hf", 0.9847, 0.3701, 0.5283], ["O", 0.5554, 0.4651, 0.7155], ["O", 0.2311, 0.7241, 0.4875], ["O", 0.6788, 0.2167, 0.5766], ["O", 0.5645, 0.0925, 0.8814], ["O", 0.4007, 0.5298, 0.9171], ["O", 0.1266, 0.6433, 0.7189], ["N", 0.0583, 0.4868, 0.5745], ["O", 0.112, 0.1153, 0.4625], ["Hf", 0.1779, 0.0302, 0.6919], ["O", 0.8781, 0.6747, 0.9096], ["O", 0.0596, 0.8718, 0.6679], ["O", 0.1998, 0.0141, 0.9549], ["N", 0.7325, 0.0179, 0.7636], ["O", 0.0038, 0.2082, 0.5483], ["O", 0.0303, 0.092, 0.7299], ["O", 0.5299, 0.8896, 0.8179], ["Hf", 0.121, 0.1184, 0.851], ["O", 0.8279, 0.9574, 0.9484], ["N", 0.0282, 0.967, 0.8808], ["O", 0.9059, 0.4615, 0.8935], ["N", 0.9039, 0.3718, 0.4628], ["Hf", 0.3657, 0.2444, 0.8042], ["Si", 0.6111, 0.1915, 0.9151], ["N", 0.7055, 0.5303, 0.9488], ["O", 0.2657, 0.7617, 0.8213], ["O", 0.4206, 0.4937, 0.6258], ["N", 0.8168, 0.4185, 0.5502], ["Hf", 0.2179, 0.4415, 0.6096], ["O", 0.9566, 0.9367, 0.4938], ["N", 0.3079, 0.5276, 0.5548], ["O", 0.2777, 0.2169, 0.8661], ["O", 0.2536, 0.5419, 0.7995], ["O", 0.7022, 0.2802, 0.8852], ["Hf", 0.89, 0.5029, 0.6107], ["Hf", 0.9013, 0.9754, 0.6411], ["Si", 0.7904, 0.5517, 0.9038], ["O", 0.0627, 0.742, 0.5616], ["O", 0.9008, 0.6438, 0.6539], ["Hf", 0.7396, 0.7335, 0.6365], ["O", 0.0224, 0.9527, 0.5861], ["O", 0.557, 0.2391, 0.8058], ["Si", 0.728, 0.975, 0.7109], ["O", 0.4559, 0.6774, 0.8616], ["O", 0.6797, 0.6639, 0.7068], ["N", 0.7963, 0.8817, 0.5984], ["N", 0.0633, 0.3267, 0.734], ["Hf", 0.5545, 0.6246, 0.9157], ["O", 0.414, 0.0697, 0.7954], ["O", 0.1118, 0.6065, 0.9812], ["O", 0.2466, 0.3021, 0.4986], ["O", 0.9116, 0.5937, 0.7491], ["O", 0.5394, 0.2618, 0.6398], ["O", 0.1852, 0.4647, 0.8973], ["O", 0.467, 0.9628, 0.5007], ["Hf", 0.0539, 0.5778, 0.9159], ["N", 0.9525, 0.8342, 0.7631], ["O", 0.0178, 0.1257, 0.646], ["O", 0.0245, 0.6479, 0.8139], ["Hf", 0.5281, 0.7563, 0.706], ["Si", 0.9011, 0.7121, 0.7925], ["O", 0.214, 0.6637, 0.6373], ["Hf", 0.0253, 0.9982, 0.9432], ["O", 0.7921, 0.3703, 0.7141], ["Hf", 0.2891, 0.6111, 0.8598], ["O", 0.5885, 0.4202, 0.5385], ["O", 0.373, 0.8707, 0.9871], ["Hf", 0.3883, 0.9764, 0.5592], ["N", 0.6399, 0.591, 0.4663], ["Hf", 0.4247, 0.6622, 0.5935], ["Hf", 0.5886, 0.7132, 0.8202], ["O", 0.0087, 0.1656, 0.9698], ["Hf", 0.1634, 0.8347, 0.6086], ["O", 0.5718, 0.5219, 0.7918], ["Hf", 0.598, 0.0558, 0.818], ["O", 0.5534, 0.7289, 0.9671], ["O", 0.9254, 0.3538, 0.6414], ["N", 0.8166, 0.8611, 0.6855], ["N", 0.4682, 0.7234, 0.7669], ["O", 0.8214, 0.6618, 0.5751], ["Hf", 0.1594, 0.6156, 0.5301], ["O", 0.899, 0.8109, 0.8373], ["O", 0.757, 0.6761, 0.7945], ["Si", 0.6999, 0.3201, 0.5408], ["N", 0.9634, 0.16, 0.8072], ["O", 0.2286, 0.9982, 0.6301], ["O", 0.5913, 0.9231, 0.7022], ["Si", 0.218, 0.3301, 0.7128], ["Hf", 0.5659, 0.4314, 0.6537], ["O", 0.7911, 0.7392, 0.5013], ["O", 0.4495, 0.2311, 0.5585], ["Hf", 0.34, 0.3568, 0.9041], ["N", 0.672, 0.5519, 0.8691], ["O", 0.0155, 0.8227, 0.9646], ["O", 0.0176, 0.2251, 0.8873], ["N", 0.2081, 0.4472, 0.6762], ["Si", 0.2273, 0.5976, 0.6845], ["Hf", 0.0996, 0.8201, 0.8428], ["O", 0.5447, 0.7266, 0.6391], ["O", 0.6721, 0.14, 0.9603], ["Hf", 0.6975, 0.5848, 0.5334]]}, "definitions": "The barrier for holes is the channel's valence edge less the insulator's, and that for electrons is the insulator's conduction edge less the channel's. By our own rule, the glass's valence edge passes over one filled level for every 20 anions, which in oxides usually puts it 0.2 to 0.7 eV under the highest, and with nitrogen can put it further. Its conduction edge passes over up to as many empty levels that are spread over fewer than ten atoms.", "run_times": ["r²SCAN and HSE06 on the channel's crystal in our DFT code (8 atoms): 40 s on 16 vCPUs (AMD EPYC).", "melt, quench and vibrations of the glass with PET-MAD, 6 runs (99 atoms): 924 to 2,653 s each on 4 vCPUs (AMD EPYC, Intel Xeon).", "r²SCAN relaxation of the glass in our DFT code, 6 runs (99 atoms): 152 to 981 s each on 16 vCPUs (AMD EPYC, Intel Xeon).", "levels of the glass in our DFT code, once with HSE06 and twice with dielectric-dependent PBE0, 6 runs (99 atoms): 371 to 793 s each on 16 vCPUs (AMD EPYC, Intel Xeon).", "melt and quench of the insulator on the channel with PET-MAD, 10 runs (229 atoms): 506 to 1,579 s each on 16 vCPUs (AMD EPYC, Intel Xeon).", "r²SCAN relaxation of the stack in our DFT code, 10 runs (229 atoms): 292 to 938 s each on 16 vCPUs (AMD EPYC, Intel Xeon)."]}